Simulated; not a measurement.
{"formula": "V2MnCo3Ga2", "space_group": "Pn-3m", "property": "Bader charges", "method": {"name": "r²SCAN, with Bader's analysis of the density", "program": "our DFT code", "known_error": "In our tests on over 100 crystals, our DFT code's and VASP's mean charges of an element differed by 0.01 e in the median, and by about 0.3 e at most, in perchlorates, where our DFT code's match a calculation with all the electrons."}, "notes": ["A Bader charge is not an oxidation state: in a salt it's usually smaller, and in an alloy it also counts how the atoms share the space.", "Our own script averages the atoms' charges, and gives any maximum of the density on a bond between two like atoms of a non-metal or metalloid to those atoms.", "Electrons between the atoms, as in an electride, count as an atom's unless the density has a maximum there.", "The remaining notes are on the crystal's structure and ground state.", "r²SCAN puts the magnetic metals Cr, Fe and Co too low in energy beside many of their compounds, so one that has been made can seem unstable, most of all where that element is among its competing phases.", "r²SCAN can give a metal moments that are too large, or that the real one lacks, and can choose the wrong order."], "structure": {"origin_choice": 2, "cell": {"a": 5.748}, "sites": [["V", "4b", 0, 0, 0], ["Mn", "2a", 0.25, 0.25, 0.25], ["Co", "6d", 0.25, 0.75, 0.75], ["Ga", "4c", 0.5, 0.5, 0.5]], "relaxed_in": "r²SCAN", "starting_structure": "a calculated one from the Materials Project"}, "values": {"mean_charges_e": {"V": 0.97, "Mn": -0.14, "Co": -0.55, "Ga": -0.07}, "mean_basin_volumes_Å3": {"V": 9.8, "Mn": 12.2, "Co": 12.7, "Ga": 12.5}}, "ground_state": {"method": "r²SCAN", "program": "our DFT code", "energy_above_hull_meV_per_atom": 39, "magnetic_order": "ferrimagnetic"}, "run_times": {"this_property": ["Our DFT code, r²SCAN single point with Bader charges (16 atoms, 500 k-points, spin-polarised): 32 s on 16 vCPUs (AMD EPYC)."]}}